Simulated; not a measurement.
{"formula": "CuGaCr4S8", "space_group": "F-43m", "property": "relaxed structure and formation energy", "method": {"name": "r²SCAN", "program": "dft", "known_error": "On compounds other than oxides and halides in our tests, it missed measured formation enthalpies by 0.06 eV per atom and volumes by 1.6% on average. Its competing phases and elements may have used any of our builds. Put on one zero, their energies agreed within 0.13 meV per atom in nine of ten, but about one magnetic run in fifty ended in another state."}, "notes": ["A learned potential took the relaxation's first steps, and DFT finished it. No distortion of lower symmetry was looked for, except any that an order of spins or orbitals brings, so the crystal may be unstable against one.", "The hull is built from a list of measured and predicted phases of these elements, in the same method. Most of those were relaxed by a learned potential and then loosely by DFT, which in a few left the potential's cell as it was.", "In our tests the cohesive energies of 22 transition metals missed by 0.4 eV per atom on average, and a compound carries its elements' errors in proportion.", "A label such as S1 counts that element's sites, in the structure's order.", "Our list of phases has no other structure of this formula, so none was compared.", "The relaxed crystal is itself among the listed phases, one from the Materials Project.", "Its gap is called direct or indirect in the zone of the magnetic cell, which is twice as large as the crystal's primitive cell and folds its bands.", "r²SCAN can choose the wrong magnetic order, or give one to a crystal that really has none."], "caution": "Some of these results are doubtful; see the notes after them.", "structure": {"cell": {"a": 9.942}, "sites": [["Cu", "4a", 0, 0, 0], ["Ga", "4c", 0.25, 0.25, 0.25], ["Cr", "16e", 0.6283, 0.6283, 0.6283], ["S", "16e", 0.3831, 0.3831, 0.3831], ["S", "16e", 0.8669, 0.8669, 0.8669]], "relaxed_in": "r²SCAN", "before_relaxation": {"source": "a calculated one from the Materials Project", "space_group": "F-43m", "cell": {"a": 9.987}, "sites": [["Cu", "4a", 0, 0, 0], ["Ga", "4c", 0.25, 0.25, 0.25], ["Cr", "16e", 0.6288, 0.6288, 0.6288], ["S", "16e", 0.3845, 0.3845, 0.3845], ["S", "16e", 0.8663, 0.8663, 0.8663]]}}, "values": {"formation_energy_eV_per_atom": -0.995, "energy_above_hull_meV_per_atom": 0, "cohesive_energy_eV_per_atom": 4.16, "band_gap_eV": 0.96, "gap_is_direct": true, "least_direct_gap_eV": 0.96, "density_g_per_cm3": 4.04, "volume_Å3_per_atom": 17.55, "magnetic_order": "antiferromagnetic", "kind_of_order_is_decided_in_this_method": true, "net_moment_μB_per_formula_unit": 0.0, "dimensions_of_bonding": 3, "is_polar": false, "nearest_neighbours_Å": {"Cu–S": 2.29, "Ga–S": 2.29, "Cr–S": 2.37}, "neighbours": {"Cu": "4 S at 2.29 Å [CuS₄ tetrahedron]", "Ga": "4 S at 2.29 Å [GaS₄ tetrahedron]", "Cr": "6 S (3 at 2.37 and 3 at 2.44 Å) [CrS₆ octahedron, angles 85 to 94°]", "S1": "1 Ga at 2.29 Å and 3 Cr at 2.44 Å", "S2": "1 Cu at 2.29 Å and 3 Cr at 2.37 Å"}, "shortest_distances_of_other_pairs_Å": {"Cr–Cr": 3.42}, "lowest_mixture_of_other_formulas": [{"formula": "Cr2S3", "space_group": "R-3", "share_of_atoms": 0.714, "formation_energy_eV_per_atom": -1.044, "structure_is_from": "the Materials Project"}, {"formula": "CuGaS2", "space_group": "I-42d", "share_of_atoms": 0.286, "formation_energy_eV_per_atom": -0.712, "structure_is_from": "the Materials Project"}], "energy_above_that_mixture_meV_per_atom": -46}, "notes_on_the_results": {"notes": ["Through its 4 S, Cu shares corners with 12 Cr. Through its 4 S, Ga shares corners with 12 Cr. Through its 6 S, Cr shares edges with 6 Cr, and corners with 3 Cu and 3 Ga.", "The formation energy is relative to fcc Cu, α-Ga, antiferromagnetic bcc Cr and orthorhombic S₈.", "Without a U, the gap in r²SCAN of a compound with moments on an open d shell can be several times too narrow."]}, "run_times": {"relaxation_and_ground_state": ["The learned potential PET-OMat, first guess at the structure, which DFT may not use (14 atoms): 7 s on 4 vCPUs (AMD EPYC).", "r²SCAN single point, 9 runs: from 7 s (14 atoms, 4×4×4 k-mesh, light settings) to 29 s (28 atoms, 32 k-points, spin-polarised, light settings) on 4 vCPUs (AMD EPYC), summing to 2.6 min.", "r²SCAN single point, 4 runs (28 atoms, spin-polarised): from 8 s (32 k-points, light settings) to 33 s (108 k-points) on 16 vCPUs (AMD EPYC), summing to 94 s.", "r²SCAN relaxation, 4 runs (spin-polarised): from 16 s (14 atoms, 6×6×6 k-mesh, 6 steps) to 28 s (28 atoms, 36 k-points, 5 steps) on 16 vCPUs (AMD EPYC), summing to 90 s.", "r²SCAN single point with band energies, 2 runs (28 atoms, 108 k-points, spin-polarised): 32 s (bands at 3 k-points) and 65 s (bands at 39 k-points) on 16 vCPUs (AMD EPYC).", "Together these used 86 vCPU-minutes."]}}